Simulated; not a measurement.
{"formula": "Mn2HfTe4", "space_group": "C2/m", "property": "lattice thermal conductivity", "of": {"temperature_K": 300}, "method": {"name": "the phonons' Boltzmann equation with three-phonon, four-phonon and isotope scattering but none by spins, and wave-like tunnelling between branches, on forces from r²SCAN+rVV10", "program": "The DFT code, phono3py 4.13 and FourPhonon 1.3, with our own scripts for the force constants", "known_error": "In our test of r²SCAN near 300 K on 44 crystals that are bonded in three dimensions, it lay typically 13% above single crystals' measured values and 50% above polycrystals', and one in ten was off by a factor of 2. None of those was a metal or a magnet, or held hydrogen."}, "notes": ["The crystal is taken as perfectly ordered, and any mixing of its elements on one kind of site, as in a solid solution, would usually lower the conductivity, and greatly if their masses differ widely.", "The conductivity is a mean over directions, for the perfect lattice as it is at 0 K, whether or not that survives to this temperature.", "The force constants were fitted to the forces in 206 randomly displaced supercells, without the long-range forces of Born charges, for which the crystal's gap in r²SCAN+rVV10 is too narrow.", "The forces are those of the antiferromagnetic state that was calculated, at 0 K. Heat that the spins carry is left out, and so is their scattering of phonons. That scattering would lower the lattice's part, above all where the spins are disordered. In our test at 300 K, MnF₂, MnO and MnTe, and NiO and Fe₂O₃ with a U, came out at 0.7 to 1.4 times their measured conductivities, but Cr₂O₃ at 3.4 times.", "The strongest bonds set the cubic forces' share, which says little of a loosely held atom.", "The carriers' medians are weighted by the heat that each mode carries, and that of the free path needn't be the product of the other two. These medians follow whichever modes still carry the heat, so more scattering can raise them.", "Branches are counted from the lowest at each wavevector.", "The phonons' mesh has 1,530 wavevectors, and a listed mode's share of the heat is that of all its equivalent wavevectors together. The modes nearest Γ also stand for the longer waves that the mesh misses, so their shares, and those of the lowest frequencies, depend on the mesh.", "Tunnelling between branches is in the conductivity, and is left out of the shares of the heat and of the medians.", "An element's sites are numbered in the order in which the structure lists them.", "The heat capacity and the diffusivity too are the vibrations' alone.", "Wavevectors q are in the reciprocal axes of the conventional cell.", "The values leave out spin–orbit coupling.", "The remaining notes are on the crystal's structure and ground state.", "r²SCAN+rVV10 can choose the wrong magnetic order, or give one to a crystal that really has none."], "caution": "The crystal's structure or ground state is in some doubt; see the notes after the results.", "values": {"conductivity_W_per_m_K": 1.5, "conductivity_by_axis_W_per_m_K": {"a": 1.3, "b": 2.1, "c": 1.1}, "principal_conductivities_W_per_m_K": [1.1, 1.4, 2.1], "isotopically_pure_conductivity_W_per_m_K": 1.5, "conductivity_in_100_nm_grains_W_per_m_K": 1.2, "conductivity_by_axis_within_one_100_nm_grain_W_per_m_K": {"a": 0.94, "b": 1.7, "c": 0.85}, "frequency_below_which_heat_is_carried_in_100_nm_grains_cm-1": {"50%": 46, "90%": 110}, "percent_of_heat_by_the_lowest_three_branches_in_100_nm_grains": 63, "lattice_thermal_diffusivity_mm2_per_s": 1.0, "isochoric_heat_capacity_MJ_per_m3_K": 1.5, "heat_carriers": {"median_free_path_nm": 12, "median_speed_km_per_s": 1.7, "median_lifetime_ps": 7.9, "percent_of_heat_capacity_that_carries_half_the_heat": 1.8}, "frequency_below_which_heat_is_carried_cm-1": {"50%": 38, "90%": 104}, "percent_of_heat_by_frequency_cm-1": {"0 to 20": 23, "20 to 40": 31, "40 to 60": 20, "60 to 80": 11, "80 to 100": 5, "100 to 120": 5, "120 to 140": 3, "over 140": 3}, "percent_of_heat_by_branch": {"1": 18, "2": 27, "3": 25, "4": 5, "5": 4, "6": 4, "7 to 21": 18}, "modes_that_carry_the_most_heat": [{"branch": 3, "at": "q = (1/5, 0, 0)", "equivalent_wavevectors": 2, "frequency_cm-1": 18, "speed_km_per_s": 3.5, "lifetime_ps": 73, "percent_of_heat": 3.3}, {"branch": 3, "at": "q = (0, 1/17, 0)", "equivalent_wavevectors": 2, "frequency_cm-1": 16, "speed_km_per_s": 3.3, "lifetime_ps": 68, "percent_of_heat": 2.7}, {"branch": 3, "at": "q = (0, 0, 1/9)", "equivalent_wavevectors": 2, "frequency_cm-1": 21, "speed_km_per_s": 3.5, "lifetime_ps": 43, "percent_of_heat": 2.1}, {"branch": 2, "at": "q = (1/5, 1/17, 0)", "equivalent_wavevectors": 4, "frequency_cm-1": 14, "speed_km_per_s": 2.0, "lifetime_ps": 71, "percent_of_heat": 1.9}, {"branch": 2, "at": "q = (1/5, 0, −1/9)", "equivalent_wavevectors": 2, "frequency_cm-1": 11, "speed_km_per_s": 1.9, "lifetime_ps": 130, "percent_of_heat": 1.8}, {"branch": 2, "at": "q = (0, 1/17, 1/9)", "equivalent_wavevectors": 4, "frequency_cm-1": 16, "speed_km_per_s": 2.1, "lifetime_ps": 60, "percent_of_heat": 1.7}, {"branch": 3, "at": "q = (1/5, 1/17, −1/9)", "equivalent_wavevectors": 4, "frequency_cm-1": 24, "speed_km_per_s": 3.1, "lifetime_ps": 22, "percent_of_heat": 1.4}, {"branch": 1, "at": "q = (1/5, 0, −1/9)", "equivalent_wavevectors": 2, "frequency_cm-1": 11, "speed_km_per_s": 1.9, "lifetime_ps": 100, "percent_of_heat": 1.4}], "heat_capacity_weighted_anharmonic_linewidth_percent_of_frequency": 2.8, "cubic_forces_at_classical_thermal_displacements_percent_of_harmonic": 21, "four_phonon_percent_of_heat_carrying_phonons_scattering": 13, "tunnelling_percent_of_conductivity": 8}, "structure": {"cell": {"a": 14.622, "b": 4.045, "c": 7.173, "beta": 117.59}, "sites": [["Mn", "4i", 0.2598, 0, 0.3059], ["Hf", "2a", 0, 0, 0], ["Te", "4i", 0.1124, 0, 0.4475], ["Te", "4i", 0.3654, 0, 0.0301]], "relaxed_in": "r²SCAN+rVV10", "starting_structure": "a calculated one from the Alexandria database"}, "ground_state": {"method": "r²SCAN+rVV10", "program": "dft", "energy_above_hull_meV_per_atom": 57, "magnetic_order": "antiferromagnetic"}, "notes_on_the_results": {"notes": ["The direction of the lowest principal value lies 19° from c.", "The conductivity would be 14% higher without four-phonon scattering, and 1% lower in the relaxation-time approximation.", "Our own correction for the longest sound waves, which phono3py's mesh samples poorly, gives 10% of the conductivity.", "The grains' walls are taken to scatter every phonon. The conductivity in grains includes 0.12 W/(m K) of tunnelling, which was calculated again with the walls' scattering added to the modes' widths. The values by axis within one grain include tunnelling.", "Tunnelling isn't calculated again for the mean values without four-phonon scattering and with one isotope of each element, but is held at 0.12 W/(m K).", "By the fitted force constants, the lowest optical mode at Γ is 52 cm⁻¹, moving the atoms mostly along b, with 63% of its kinetic energy on Te (63% on Te1) and 37% on Mn; and the lowest mode of the waves that double the cell, at q = (1, 0, 1/2), is 32 cm⁻¹, moving the atoms mostly along b, with 61% of its kinetic energy on Te (50% on Te1 and 11% on Te2), 23% on Mn and 16% on Hf. Under 40 cm⁻¹ the fit can be off by tens of cm⁻¹, and can hide a weak instability. A mode can be low because its atoms are heavy, so these shares needn't show which atom is held most loosely.", "A separate calculation of its harmonic spectrum, by frozen waves, found no imaginary mode at its own wavevectors.", "The remaining notes are on the crystal's structure and ground state.", "Calculated moments can open a gap as narrow as this crystal's in one that is really a metal, as r²SCAN's do in TaSe₂, though a real gap may also be wider."]}, "run_times": {"this_property": ["Drawing of randomly displaced supercells: 1 s on 4 vCPUs (Intel Xeon).", "r²SCAN+rVV10 single point, 210 runs (spin-polarised): from 19 s (28 atoms, 18 k-points) to 2.5 min (35 atoms, 24 k-points) on 16 vCPUs, summing to 3.1 h.", "phono3py and FourPhonon, phonon Boltzmann transport with three-phonon scattering and randomly sampled four-phonon processes, after a fit of force constants to given forces (7 atoms, 1,530 three-phonon q-points): 4.6 min on 16 vCPUs (Intel Xeon).", "Together these used 52 vCPU-hours."]}}